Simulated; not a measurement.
{"formula": "Ba2Cu3O6", "space_group": "P2/m", "property": "altermagnetism and spin splitting", "method": {"name": "r²SCAN", "program": "dft", "known_error": "Its classing of a given order agreed with a second analysis for all 137 antiferromagnets in our tests, so it is as sure as the calculated order and structure."}, "notes": ["The remaining notes are on the crystal's structure and ground state.", "r²SCAN can choose the wrong magnetic order, or give one to a crystal that really has none."], "caution": "The crystal's structure or ground state is in some doubt; see the notes after the results.", "values": {"is_altermagnet": false, "largest_spin_moment_within_a_sphere_μB": 0.57}, "structure": {"cell": {"a": 8.202, "b": 7.402, "c": 11.717, "beta": 103.64}, "sites": [["Ba", "2m", 0.0106, 0, 0.2492], ["Ba", "2m", 0.4543, 0, 0.2535], ["Ba", "2n", 0.1507, 0.5, 0.2473], ["Ba", "2n", 0.2908, 0.5, 0.7502], ["Cu", "2i", 0, 0.2504, 0], ["Cu", "2l", 0.5, 0.2444, 0.5], ["Cu", "4o", 0.1646, 0.2519, 0.5], ["Cu", "4o", 0.3334, 0.2484, -0.0002], ["O", "4o", 0.0366, 0.2698, 0.6092], ["O", "4o", 0.136, 0.2651, 0.8881], ["O", "4o", 0.2117, 0.2359, 0.1114], ["O", "4o", 0.2842, 0.2306, 0.3877], ["O", "4o", 0.3616, 0.2451, 0.6089], ["O", "4o", 0.4645, 0.2472, 0.8933]], "relaxed_in": "r²SCAN", "starting_structure": "a calculated one from the Alexandria database"}, "ground_state": {"method": "r²SCAN", "program": "dft", "energy_above_hull_meV_per_atom": 0, "magnetic_order": "antiferromagnetic"}, "notes_on_the_results": {"notes": ["In the calculated order, spins are opposed in all of the Cu2–Cu2 pairs at 3.62 Å and in all of the Cu1–Cu1 pairs at 3.70 Å. An element's sites are numbered as they come in the structure. The real crystal's pattern can be another.", "It isn't an altermagnet, since an inversion takes one spin's atoms to the other's, which makes the two spins' bands the same at every k-point. None of the orders that were searched is one.", "The remaining notes are on the crystal's structure and ground state.", "Without a U, the gap in r²SCAN of a compound with moments on an open d shell can be several times too narrow."]}}